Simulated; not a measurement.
{"formula": "(H3O)NO3", "space_group": "Pna2_1", "property": "effective masses", "method": {"name": "r²SCAN+rVV10 without spin–orbit coupling or phonons, as the bare bands' conductivity masses, averaged over each edge's carriers at 300 K", "program": "The DFT code and BoltzTraP2 26.3.1"}, "notes": ["A carrier's mass is the harmonic mean over directions.", "The distance to the next band is the least at one k-point, among the states within 0.1 eV of the edge.", "A density-of-states mass gives the effective density of states at 300 K, and can lie under the conductivity mass where a band isn't parabolic.", "Values are capped at 50 mₑ. A heavier mass is only rough, and the interpolation's noise can make it far too light.", "Coordinates of k are in the reciprocal axes of the conventional cell.", "The remaining notes are on the crystal's structure and ground state.", "In a crystal of molecules, the gap in r²SCAN+rVV10 was typically 35 to 45% narrower than by G₀W₀ in our tests."], "caution": "The crystal's structure or ground state is in some doubt; see the notes after the results.", "structure": {"cell": {"a": 6.065, "b": 8.47, "c": 5.391}, "sites": [["N", "4a", 0.201, 0.0927, 0], ["H", "4a", 0.0823, 0.2468, 0.3237], ["H", "4a", 0.1109, 0.3621, 0.5716], ["H", "4a", 0.1182, 0.1695, 0.6063], ["O", "4a", 0.0473, 0.2585, 0.5076], ["O", "4a", 0.1081, 0.222, 0.04], ["O", "4a", 0.2141, 0.04, 0.7832], ["O", "4a", 0.2188, 0.5156, 0.6766]], "relaxed_in": "r²SCAN+rVV10", "starting_structure": "a calculated one from the Materials Project"}, "values": {"electron_mass_mₑ": 6.1, "electron_masses_by_direction_mₑ": {"along c": 3.7, "along b": 6.5, "along a": 14}, "electron_density_of_states_mass_mₑ": 7.7, "effective_density_of_conduction_states_at_300_K_per_cm3": 5.3e+20, "conduction_bottom_at": "Γ", "distance_to_the_next_conduction_band_eV": 0.0, "hole_mass_mₑ": "over 50", "hole_masses_by_direction_mₑ": {"along c": 28, "along a": "over 50", "along b": "over 50"}, "hole_density_of_states_mass_mₑ": 45, "effective_density_of_valence_states_at_300_K_per_cm3": 7.5e+21, "valence_top_at": "zone-boundary point k = (0, 0.5, 0)", "distance_to_the_next_valence_band_eV": 0.0}, "ground_state": {"method": "r²SCAN+rVV10", "program": "dft", "energy_above_hull_meV_per_atom": 0, "magnetic_order": "none"}, "notes_on_the_results": {"notes": ["The valence band comes within 0.02 eV of its top at Γ too.", "Holes, whose edge lies at the zone-boundary point k = (0, 0.5, 0): 28.2 mₑ along c, 55 along a and 190 along b, with a harmonic mean of 51. Their band comes within 0.02 eV of that edge at Γ, where the gap counts as direct. Their density-of-states mass, with all bands and valleys, is 44.6 mₑ. Two bands meet at the edge, to within 5 meV.", "The remaining notes are on the crystal's structure and ground state.", "Learned potentials relaxed some other structures of this formula and put them higher, and DFT didn't calculate them, so one may still be lower."], "on_the_method": {"known_error": "We have no test on crystals of molecules or on bands as narrow as its electrons' and holes', whose masses depend strongly on the functional, and whose real carriers often hop as small polarons."}}, "run_times": {"this_property": ["r²SCAN+rVV10 single point with band energies, 5 runs (32 atoms, 36 k-points): from 13 s (bands at 45 k-points) to 26 s (bands at 320 k-points) on 16 vCPUs (AMD EPYC), summing to 98 s.", "r²SCAN+rVV10 single point with band energies (32 atoms, 36 k-points, bands at 2 k-points): 11 s on 4 vCPUs (AMD EPYC).", "BoltzTraP2, band interpolation and Boltzmann transport (32 atoms, 8 bands, 328 irreducible k-points): 4 s on 4 vCPUs (AMD EPYC).", "Together these used 27 vCPU-minutes."]}}